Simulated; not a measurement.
{"formula": "Ag3NbS4", "space_group": "P-43m", "property": "point defect", "of": {"defect": "F on S's site"}, "method": {"name": "r²SCAN+rVV10 supercell at one k-point, searched from several starting structures in PBEsol, corrected for its size, and set against HSE06's band edges", "program": "VASP 6.6.1, with our DFT code for the band edges and the permittivity, and pydefect 0.10.1 for the correction"}, "notes": ["Charges from +1 to −1 were calculated, in a supercell of 48 atoms whose images lie 10.4 Å apart. There, at one mean-value k-point, away from Γ, VASP relaxed twelve defect structures with PBEsol, and then, with r²SCAN+rVV10, the best at each charge that the defect held. A relaxation stops, often at its first step in the second functional, once it is predicted to gain under 4 meV more in the first or 8 meV in the second, and that gain is counted. One that runs out of steps may have up to 50 meV left. The size correction (after Kumagai and Oba) uses a static permittivity of 5.2.", "F₂ is taken as no richer than at 1000 K and 1 bar, and all else is at 0 K.", "The remaining notes are on the crystal's structure and ground state.", "r²SCAN+rVV10 puts Cu's and Ag's filled d levels too high, so such a compound's gap is typically 0.6 to 1.1 eV too narrow, and can close."], "caution": "Some of these results are doubtful; see the notes after them.", "values": {"host_band_gap_eV": 2.56, "stable_charges": [1, 0, -1], "transition_levels": [{"charges": "+1/0", "above_valence_band_eV": 1.41, "below_conduction_band_eV": 1.15}, {"charges": "0/-1", "above_valence_band_eV": 1.84, "below_conduction_band_eV": 0.71}], "formation_energy_with_fermi_level_at_valence_band_top_eV": {"+1": 0.94, "0": 2.34, "-1": 4.19}, "formation_energy_with_fermi_level_in_mid_gap_eV": 2.21, "growth_for_these_energies": {"favours_the_defect": "most", "chemical_potentials_from_elements_at_0_K_eV": {"F": -3.38, "S": -0.26}, "in_equilibrium_with": ["the phases into which the crystal would decompose, in its place", "solid Ag₂S from the Materials Project", "solid AgNbS₃ (structure by analogy)", "solid NbF₅ from the Materials Project", "solid AgNbS₂ from OQMD"]}, "unpaired_electrons": {"+1": 0, "0": 1, "-1": 0}, "capture_of_a_carrier": {"charge_before": 0, "captures": "hole", "zero_phonon_line_eV": 1.41, "relaxation_energy_eV": 0.4, "mean_phonon_energy_meV": 29, "huang_rhys_factor": 13.7, "classical_barrier_to_nonradiative_capture_eV": 0.64, "emission_peak_if_radiative_eV": 1.01, "emission_width_at_300_K_eV": 0.35}}, "structure": {"cell": {"a": 5.988}, "sites": [["Ag", "3c", 0, 0.5, 0.5], ["Nb", "1b", 0.5, 0.5, 0.5], ["S", "4e", 0.2741, 0.2741, 0.2741]], "relaxed_in": "r²SCAN+rVV10", "starting_structure": "a calculated one, made by putting other elements into a structure from the Materials Project or the Crystallography Open Database and relaxing it with the learned potential PET-OMat"}, "ground_state": {"method": "r²SCAN+rVV10", "program": "our DFT code", "energy_above_hull_meV_per_atom": 41, "magnetic_order": "none"}, "notes_on_the_results": {"notes": ["Aligned by the mean electrostatic potential, HSE06's valence-band top lies 0.41 eV below r²SCAN+rVV10's, and its conduction-band bottom 0.31 eV above r²SCAN+rVV10's, whose gap is 1.84 eV with the supercell's settings. Unless it is said below, a deep level stays put while those edges move, so its depth changes by that edge's shift.", "At a charge of +1, it has 1 Nb at 1.92 Å, where S had 1 Nb at 2.34 Å and 3 Ag at 2.52 Å (of which 3 Ag are now 2.99 Å away), and lies 0.5 Å off the site. At a charge of 0, with one unpaired electron and 79% of the atoms' spin on one Nb, it has 1 Nb at 1.98 Å, where S had 1 Nb at 2.34 Å and 3 Ag at 2.52 Å (of which 3 Ag are now 2.80 to 3.25 Å away), and lies 0.8 Å off the site. At a charge of −1, it has 1 Nb at 2.02 Å and 1 Ag at 2.47 Å, where S had 1 Nb at 2.34 Å and 3 Ag at 2.52 Å (of which 2 Ag are now 2.94 to 3.11 Å away), and lies 1.2 Å off the site, and 2 Ag atoms have moved 1.0 Å off their sites.", "These energies put the crystal 41 meV per atom above its competing phases of other formulas, so it is taken as level with them, which narrows the chemical potentials' range or fixes them.", "At a charge of 0 the defect can capture a hole from the valence-band top, which frees 1.41 eV. The atoms then move, by 5.2 amu^½ Å in mass-weighted distance, and give 0.40 eV to phonons, so the emission peaks at 1.01 eV. Of that relaxation, 0.02 eV is the correction for the cell's size, mostly for the ions' polarisation beyond it. The motion and its forces are only those within the cell. By the forces that set off that motion, the phonons' mean energy is 29 meV, and so the Huang–Rhys factor is 14. That makes the band 0.25 eV wide at half its height in the cold, and 0.35 eV at 300 K. The two states' parabolas cross 0.64 eV up, which is the classical barrier to capture without light. Any error in HSE06's gap passes into these energies. Stiff modes rule the phonons' mean energy, so the Huang–Rhys factor is a lower bound. In our tests in GaN, this method's emission peaks were 0.15 to 0.9 eV too low.", "Only the nearest neighbours are listed, so longer bonds may be left out. HSE06 often makes so wide a gap too narrow, by a few tenths of an eV or, in the widest, by over 2 eV, so levels may lie further from one edge or both than is given, and one just inside the true gap may be missed. The edges' error also passes into the formation energies of charged states, and of those with a shallow or localised carrier."], "on_the_method": {"known_error": "Twenty donors' levels were 0.15 eV from measured ones on average, but the seven deeper than 0.1 eV were 0.4 off and the worst 1.4; formation energies were 0.5 eV off for Schottky and Frenkel pairs, nearly all in halides, and a like calculation of neutral oxygen vacancies was 0.8 eV off."}}, "run_times": {"this_property": ["Our DFT code, r²SCAN single point, 2 runs (8 atoms): 8 s (54 k-points) and 12 s (256 k-points) on 4 vCPUs (AMD EPYC).", "Our DFT code, r²SCAN single point with band energies, 2 runs (8 atoms, 54 k-points): 11 s (bands at 19 k-points) and 13 s (bands at 13 k-points) on 4 vCPUs (AMD EPYC).", "Our DFT code, HSE06 single point with band energies (8 atoms, 54 k-points, bands at 2 k-points): 43 s on 16 vCPUs (AMD EPYC).", "Our DFT code, r²SCAN single point with band energies (8 atoms, 5×5×5 k-mesh, bands at 4 k-points): 6 s on 4 vCPUs (Intel Xeon).", "Our DFT code, r²SCAN DFPT Γ-point phonons, permittivity and Born charges with their ground state (8 atoms, 5×5×5 k-mesh, further k-points of its own for the field's response): 26 s on 16 vCPUs (AMD EPYC).", "pydefect, finite-size charge corrections, 13 runs: 2 to 4 s each on 4 vCPUs (AMD EPYC), summing to 35 s.", "Its runs, timed or not, include those on the perfect crystal, and any on an element, but not those behind its hull of competing phases."]}}